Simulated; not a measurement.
{"formula": "Gd(SO4)(OH)", "space_group": "P2_1/c", "property": "effective masses", "method": {"name": "r²SCAN without spin–orbit coupling or phonons, as the bare bands' conductivity masses, averaged over each edge's carriers at 300 K", "program": "The DFT code and BoltzTraP2 26.3.1", "known_error": "We have no test on magnets or on bands as narrow as its electrons' and holes', whose masses depend strongly on the functional, and whose real carriers often hop as small polarons."}, "notes": ["A carrier's mass is the harmonic mean over directions.", "The distance to the next band is the least at one k-point, among the states within 0.1 eV of the edge.", "Spin–orbit coupling on its heavy atoms can change the masses markedly.", "The moments are held in their order, which a real crystal may have lost at 300 K. Another order, even of nearly the same energy, can halve or double a heavy mass.", "Values are capped at 50 mₑ. A heavier mass is only rough, and the interpolation's noise can make it far too light.", "Coordinates of k are in the reciprocal axes of the conventional cell.", "The remaining notes are on the crystal's structure and ground state.", "The gap in r²SCAN is typically 20 to 30% too narrow, by our tests.", "r²SCAN can choose the wrong magnetic order, or give one to a crystal that really has none."], "caution": "Some of these results are doubtful; see the notes after them.", "structure": {"cell": {"a": 4.413, "b": 12.254, "c": 6.953, "beta": 111.02}, "sites": [["Gd", "4e", 0.1639, 0.0618, 0.3014], ["H", "4e", 0.2128, 0.6541, -0.0206], ["S", "4e", 0.4119, 0.1475, 0.8917], ["O", "4e", 0.1982, 0.0687, 0.9511], ["O", "4e", 0.2353, 0.2503, 0.8268], ["O", "4e", 0.235, 0.5826, 0.0432], ["O", "4e", 0.2917, 0.6661, 0.431], ["O", "4e", 0.4808, 0.0991, 0.7176]], "relaxed_in": "r²SCAN", "starting_structure": "a measured one from the Crystallography Open Database"}, "values": {"electron_mass_mₑ": "over 50", "electron_masses_by_direction_mₑ": {"at 5° from a": "over 50", "at 5° from the normal to the ab plane": "over 50", "along b": "over 50"}, "electron_density_of_states_mass_mₑ": "over 50", "conduction_bottom_at": "zone-boundary point k = (0, 0.5, 0)", "distance_to_the_next_conduction_band_of_its_spin_eV": 0.0, "hole_mass_mₑ": 4.3, "hole_masses_by_direction_mₑ": {"at 12° from [10−1]": 2.2, "at 15° from [101]": 4.5, "along b": 35}, "hole_density_of_states_mass_mₑ": 7.4, "effective_density_of_valence_states_at_300_K_per_cm3": 5.1e+20, "valence_top_at": "zone-boundary point k = (0.5, 0.5, −0.5)", "distance_to_the_next_valence_band_of_its_spin_eV": 0.0}, "ground_state": {"method": "r²SCAN", "program": "dft", "energy_above_hull_meV_per_atom": 0, "magnetic_order": "antiferromagnetic", "kind_of_order_is_decided_in_this_method": false}, "notes_on_the_results": {"notes": ["Electrons, whose edge lies at the zone-boundary point k = (0, 0.5, 0): 340 mₑ at 5° from a, 800 at 5° from the normal to the ab plane and 13000 along b, with a harmonic mean of 710. Their density-of-states mass, with all bands and valleys, is 73 mₑ. At the edge's own wavevector, the next band of its spin lies 0.01 eV higher. Among the states within 0.1 eV of the edge, that vertical distance falls to zero.", "Two bands of one spin meet at the valence top.", "HSE06 puts the conduction bottom at Γ, so the electrons' masses may differ from these.", "The conduction bottom is probably gadolinium's empty 4f level, as it chiefly was in 161 of the 162 similar crystals with such heavy electrons whose edges we analysed. The electrons' masses then depend strongly on where that level falls, and in one repeat a second code's was nearly three times as heavy.", "The remaining notes are on the crystal's structure and ground state.", "The magnetic order is undecided, since the lowest states are too close to rank with confidence."]}, "run_times": {"this_property": ["r²SCAN single point with band energies, 8 runs (32 atoms, 108 k-points, spin-polarised): from 51 s (bands at 2 k-points) to 2.8 min (bands at 160 k-points) on 16 vCPUs (AMD EPYC), summing to 16 min.", "BoltzTraP2, band interpolation and Boltzmann transport (32 atoms, 48 bands, 290 irreducible k-points): 14 s on 4 vCPUs (Intel Xeon).", "Together these used 4.3 vCPU-hours."]}}